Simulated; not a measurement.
{"formula": "Mn2CoIr", "space_group": "I-4m2", "property": "plasma frequency and Fermi velocity", "method": {"name": "r²SCAN", "program": "The DFT code and BoltzTraP2 26.3.1", "known_error": "In our tests on 28 metals, its plasma frequencies missed the measured ones by 13% in the median and were mostly too high, most of all in the magnets Fe and FeSn, at 1.7 and 2.6 times the measured."}, "notes": ["BoltzTraP2 interpolated the bands from 330 irreducible k-points. The sums over the Fermi surface are at 300 K, without spin–orbit coupling. The plasma frequency is Drude's, unscreened. All electrons are taken to have one mean free path λ, which isn't calculated. Correlations that make electrons heavier are left out.", "These are the figures of the magnetic order that is given, and can change much with that order.", "The remaining notes are on the crystal's structure and ground state.", "r²SCAN puts the magnetic metals Cr, Fe and Co too low in energy beside many of their compounds, so one that has been made can seem unstable, most of all where that element is among its competing phases.", "r²SCAN can give a metal moments that are too large, or that the real one lacks, and can choose the wrong order.", "r²SCAN's large moments on Mn made several metals' volumes over 5% too large in our tests."], "values": {"plasma_frequency_eV": 4.16, "rms_fermi_velocity_1e5_m_per_s": 3.54, "resistivity_times_mean_free_path_1e-16_ohm_m2": 11.7, "lowest_plasma_frequency_eV": 4.06, "highest_plasma_frequency_eV": 4.36, "resistivity_times_mean_free_path_along_best_axis_1e-16_ohm_m2": 11.3, "resistivity_times_mean_free_path_along_worst_axis_1e-16_ohm_m2": 12.6, "spin_polarisation_of_current_percent": 23}, "structure": {"cell": {"a": 3.811, "c": 7.205}, "sites": [["Mn", "2a", 0, 0, 0], ["Mn", "2c", 0, 0.5, 0.25], ["Co", "2b", 0, 0, 0.5], ["Ir", "2d", 0, 0.5, 0.75]], "relaxed_in": "r²SCAN", "starting_structure": "a calculated one from the Alexandria database"}, "ground_state": {"method": "r²SCAN", "program": "dft", "energy_above_hull_meV_per_atom": 79, "magnetic_order": "ferrimagnetic"}, "notes_on_the_results": {"notes": ["The plasma frequency is 4.06 eV in the ab plane and 4.36 along c, with a root mean square of 4.16.", "The resistivity times λ is 11.3 × 10⁻¹⁶ Ω m² in the ab plane and 12.6 along c, with a harmonic mean of 11.7.", "The mean plasma frequency is 3.26 eV for the majority spin and 2.59 eV for the minority spin, which add in squares. In these sums the two spins have 0.16 and 0.53 states per eV and atom, with root-mean-square velocities of 5.71 and 2.52 × 10⁵ m/s. With one relaxation time, the current's spin polarisation is 23%, in favour of the majority spin.", "The remaining notes are on the crystal's structure and ground state.", "Another structure of this formula, one built by analogy with a form of Mn₂RhIr, in space group Fm-3m, lies 21 meV per atom below the crystal."]}, "run_times": {"this_property": ["r²SCAN single point with band energies, 3 runs (4 atoms, 3,888 k-points, spin-polarised): from 16 s (bands at 163 k-points) to 21 s (bands at 320 k-points) on 16 vCPUs (AMD EPYC), summing to 53 s.", "BoltzTraP2, band interpolation and Boltzmann transport, 2 runs (4 atoms, 8 bands): 7 s (163 irreducible k-points) and 8 s (330 irreducible k-points) on 4 vCPUs (AMD EPYC).", "Together these used 15 vCPU-minutes."]}}